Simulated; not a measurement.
{"subject": "Diffusion of one Al adatom on bare β-Mo₂N(001)", "series": ["Adatoms on bare β-Mo₂N(001), in which the adatom changes", "Al adatoms on bare faces of compounds and semiconductors, in which the substrate changes"], "substrate": "The cell has Mo₆₄N₃₂ and one adatom, in 12.01 × 12.01 Å at 90°, and is 21.9 Å high. The slab was cut from the bulk crystal, with 4 atomic layers. The lowest 2 are held at the bulk's places. The best arrangements from annealing with the learned potential PET-MAD-S were at most 0.01 eV lower in DFT. Its lattice constants are r²SCAN+rVV10's. In r²SCAN+rVV10 this slab is slightly lower with weak magnetic moments, which may be an artefact of the functional. The clean slab was relaxed in each semilocal method, also from one random shake, which found nothing lower by over 0.02 eV.", "method": {"rev-vdW-DF2": "Plane-wave PAW in the DFT code, with a cutoff of 510 eV (the middle of a smooth one), 3 × 3 k-points centred on Γ, Gaussian smearing of 0.15 eV extrapolated to zero, and a dipole correction. Sites and saddles were run without spin, unless a test of each found a lower magnetic state. Each site and saddle is converged to 0.03 eV/Å on DFT's own forces, and each saddle's DFT curvature along its path is negative or nearly zero, unless a doubt says otherwise. Forces had an SCF tolerance of 1e-6 eV an atom, which is looser than the default. Each energy had the default, and the program's search for lower electronic states. In a magnetic slab that search keeps the order of the slab's moments.", "r²SCAN+rVV10": "Converged in the same way in the same cell, with a cutoff of 510 eV. Its points began at rev-vdW-DF2's, and it had no search of its own for other sites or paths.", "RPBE": "Converged in the same way in the same cell, with a cutoff of 510 eV. Its points began at rev-vdW-DF2's, and it had no search of its own for other sites or paths.", "search": "The learned potential PET-MAD-S v1.6.0 and then PET-OMat-S v1.0.0, corrected to this case's 18 rev-vdW-DF2 points, proposed the structures. From 9 unlike places it found 2 sites and traced 1 path between sites. Exchange with the surface's atoms isn't covered. Every energy here is DFT's, but which sites a saddle joins, and the stability of each point in other directions, rest on that corrected potential.", "left_out": "The energies have no zero-point or thermal part, and no spin–orbit coupling. The cell is neutral, and the surface has no defects but those named."}, "known_errors": ["Against 87 measured barriers on flat faces, mostly of metals, r²SCAN+rVV10's median error is 26% (0.08 eV), more often too high than too low, which misses our mark of 20%. Between cases that share an adatom or a substrate and differ by over 0.1 eV, it has the right order in 169 of 186 pairs, with a mean error of 47% of the mean difference. The measurements have errors too, and those of different laboratories sometimes differ severalfold. Only 9 of them aren't on metals (Ge(001), Si(001), TiO2(110), graphene), and there the median error is 31% (0.09 eV), or 26% in PBEsol.", "Against 26 measured adsorption energies of metal atoms, nearly all on metals, r²SCAN+rVV10's median error is 26% (0.53 eV; always guessing the measured median gives 15%), and it binds too strongly in 21. That misses our mark of 10%.", "A harder search from other starts, begun on another potential, was made for 19 random cases of this sort (4 slower ones, on the less symmetric faces above all, had not ended, and may do worse). It changed 1 of 18 barriers by over 0.03 eV (+0.12 eV), and 3 more had a value in only one of the searches. Rearranged structures are only met by chance, and it met one over 0.1 eV below the usual search's lowest in 4 of those cases. In one its lowest site was 0.1 eV (3%) lower.", "Thicker or wider slabs of this sort weren't tried with an adatom."], "meanings": "An adsorption energy is from the clean slab and the free atom, and is negative where the atom binds. A barrier for hopping is the highest saddle on the lowest route that was found from the adatom's lowest site to a copy of it, less that site's energy. A structure counts as rearranged, and not as a site, if an atom of the slab has left its place, or if the adatom lies over 2 Å below where it would touch the slab from above (by covalent radii).", "doubts": ["Some of these results are doubtful; see the notes after them."], "energies_eV": {"barrier for hopping, in the easiest direction": {"rev-vdW-DF2": 0.819, "r²SCAN+rVV10": 0.936, "RPBE": 0.766}, "adsorption energy": {"rev-vdW-DF2": -3.769, "r²SCAN+rVV10": -4.065, "RPBE": -3.22}}, "agreement_between_methods": ["The barrier for hopping spans 0.170 eV among these 3 methods, or 20% of their mean size.", "The adsorption energy spans 0.845 eV among these 3 methods, or 23% of their mean size.", "They agree on the sign of each energy that more than one of them gives."], "rates_per_second": {"about": "At 25, 100, 250 and 400 °C, for crossing one copy of that saddle from the site that its barrier counts from, by transition-state theory with no tunnelling or recrossing. Every method takes rev-vdW-DF2's prefactors, which treat the adatom alone, on a held slab, as a quantum harmonic oscillator. The prefactors haven't been checked against measurements, and an error of 0.1 eV in a barrier changes a rate 49-fold at 25 °C and 5.6-fold at 400 °C.", "hopping, in the easiest direction": {"prefactor": "7.5e12, 7.3e12, 7.2e12, 7.2e12 (from vibrations of 6.2, 7.1 and 7.2 THz at the site, and 6.0 and 7.5 THz across the saddle)", "rev-vdW-DF2": "1.1e-1, 6.4e1, 9.3e4, 5.3e6", "r²SCAN+rVV10": "1.1e-3, 1.7e0, 6.9e3, 7.0e5", "RPBE": "8.4e-1, 3.3e2, 3.0e5, 1.3e7", "fastest_over_slowest": "7.5e2, 2.0e2, 43, 19"}}, "routes_in_rev-vdW-DF2": {"barrier for hopping, in the easiest direction": "Routes of this height span the whole plane. On the corrected potential one of them has 2 moves, of 3.0 and 3.0 Å, and advances by (-3.0, -3.0) Å."}, "sites_and_saddles_in_rev-vdW-DF2": {"lowest site": {"nearest_neighbours_A": "2 Mo at 2.66, 2 Mo at 2.67", "height_over_the_clean_slab's_outermost_atom_A": 1.34, "most_displaced_atom_of_the_slab": "N, by 0.09 Å", "adatom's_Bader_charge_e": 0.55, "adatom's_Hirshfeld_moment_muB": 0.0, "change_in_the_work_function_eV": 0.11, "atoms_around_the_adatom_A": "Al 0.00 0.00 0.00; Mo 1.50 -1.50 -1.60; Mo -1.50 1.50 -1.60; Mo -1.48 -1.48 -1.66; Mo 1.48 1.48 -1.66; N 0.01 -3.07 -1.40; N -3.07 0.01 -1.40; N -0.01 3.07 -1.40; N 3.07 -0.01 -1.40; Mo 0.00 0.00 -3.39"}, "saddle of the hop": {"energy_over_the_lowest_site_eV": 0.819, "nearest_neighbours_A": "1 N at 2.50, 1 Mo at 2.58, 1 Mo at 2.62", "height_over_the_clean_slab's_outermost_atom_A": 1.76, "most_displaced_atom_of_the_slab": "Mo, by 0.10 Å", "adatom's_Bader_charge_e": 0.54, "adatom's_Hirshfeld_moment_muB": 0.0, "change_in_the_work_function_eV": 0.01, "adatom's_rough_share_of_the_motion_along_the_path": 0.97, "atoms_around_the_adatom_A": "Al 0.00 0.00 0.00; N -1.70 0.09 -1.82; Mo -0.18 -1.46 -2.13; Mo -0.14 1.67 -2.02; N 1.34 -2.97 -1.81; Mo 2.81 -1.42 -2.05; N 1.35 3.13 -1.77; Mo 2.81 1.57 -2.13; Mo 1.32 0.09 -3.83; Mo -3.21 -1.46 -2.05; Mo -3.19 1.58 -2.12"}, "other site 1": {"energy_over_the_lowest_site_eV": 0.356, "nearest_neighbours_A": "1 N at 1.95, 2 Mo at 2.88, 2 Mo at 2.89", "height_over_the_clean_slab's_outermost_atom_A": 1.59, "most_displaced_atom_of_the_slab": "N, by 0.36 Å", "adatom's_Bader_charge_e": 0.59, "adatom's_Hirshfeld_moment_muB": 0.0, "change_in_the_work_function_eV": 0.09, "atoms_around_the_adatom_A": "Al 0.00 0.00 0.00; N 0.00 0.00 -1.95; Mo -1.56 -1.56 -1.84; Mo 1.56 1.56 -1.84; Mo 1.51 -1.51 -1.95; Mo -1.51 1.51 -1.95; Mo 0.00 0.00 -3.96"}}, "clean_surface": {"work_function_eV": {"rev-vdW-DF2": 4.14, "r²SCAN+rVV10": 3.77, "RPBE": 3.64}, "top_layer's_d_band_centre_from_the_Fermi_level_eV": {"rev-vdW-DF2": {"Mo": -0.27}}, "largest_Hirshfeld_moment_of_an_atom_muB": {"rev-vdW-DF2": 0.0, "r²SCAN+rVV10": 0.51, "RPBE": 0.0}}, "free_atom": {"moment_muB": {"rev-vdW-DF2": 1.0, "r²SCAN+rVV10": 1.0, "RPBE": 1.0}}, "notes_on_the_results": {"doubts": ["The clean slab is magnetic in r²SCAN+rVV10 (up to 0.51 μB on an atom), but not in rev-vdW-DF2 and RPBE. That magnetism may be an error of the functional, which its values then carry."]}, "run_times": ["r²SCAN+rVV10 relaxation of a clean slab (96 atoms): 3,805 s on 16 vCPUs (AMD EPYC).", "rev-vdW-DF2 relaxation of a clean slab, 2 runs (96 atoms): 217 to 707 s each on 16 vCPUs (AMD EPYC).", "search for sites and paths on the learned potential PET-MAD-S v1.6.0 (97 atoms): 270 s on 8 vCPUs (AMD EPYC).", "rev-vdW-DF2 single points that steer the search in the DFT code, 4 runs (97 atoms): 59 to 466 s each on 16 vCPUs (AMD EPYC, AMD EPYC 9755, Intel Xeon).", "search for sites and paths on the learned potential PET-OMat-S v1.0.0, corrected to the DFT points so far, 2 runs (97 atoms): 201 to 243 s each on 8 vCPUs (AMD EPYC, Intel Xeon).", "rev-vdW-DF2 points that settle a minimum, and its search for lower states, in the DFT code, 2 runs (97 atoms): 743 to 1,019 s each on 16 vCPUs (Intel Xeon).", "rev-vdW-DF2 points that settle a saddle, and its search for lower states, in the DFT code (97 atoms): 774 s on 16 vCPUs (Intel Xeon).", "rev-vdW-DF2 single point of a clean slab, with the search for lower states, in the DFT code (96 atoms): 525 s on 16 vCPUs (AMD EPYC).", "rev-vdW-DF2 states of a free atom in the DFT code (1 atoms): 164 s on 8 vCPUs (AMD EPYC).", "rev-vdW-DF2 single points for the adatom's vibrations in the DFT code, 2 runs (97 atoms): 1,130 to 1,254 s each on 16 vCPUs (Intel Xeon).", "r²SCAN+rVV10 single point of a clean slab, with the search for lower states, in the DFT code (96 atoms): 1,159 s on 16 vCPUs (AMD EPYC).", "r²SCAN+rVV10 states of a free atom in the DFT code (1 atoms): 249 s on 8 vCPUs (AMD EPYC).", "r²SCAN+rVV10 points that settle a minimum, and its search for lower states, in the DFT code (97 atoms): 1,091 s on 32 vCPUs (Intel Xeon).", "r²SCAN+rVV10 points that settle a saddle, and its search for lower states, in the DFT code (97 atoms): 938 s on 32 vCPUs (AMD EPYC).", "RPBE relaxation of a clean slab, 2 runs (96 atoms): 234 to 774 s each on 16 vCPUs (AMD EPYC).", "RPBE single point of a clean slab, with the search for lower states, in the DFT code (96 atoms): 645 s on 16 vCPUs (AMD EPYC).", "RPBE states of a free atom in the DFT code (1 atoms): 42 s on 8 vCPUs (AMD EPYC).", "RPBE points that settle a minimum, and its search for lower states, in the DFT code (97 atoms): 723 s on 16 vCPUs (Intel Xeon).", "RPBE points that settle a saddle, and its search for lower states, in the DFT code (97 atoms): 1,358 s on 16 vCPUs (Intel Xeon)."]}